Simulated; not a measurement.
{"formula": "MgIn2Se4", "space_group": "I-42m", "property": "effective masses", "method": {"name": "r²SCAN+rVV10 without spin–orbit coupling or phonons, as the bare bands' conductivity masses, averaged over each edge's carriers at 300 K", "program": "The DFT code and BoltzTraP2 26.3.1", "known_error": "In our tests against HSE06 with spin–orbit coupling, r²SCAN's mean masses were 8% off for the electrons of 12 semiconductors and 13% off for the holes of nine, which were mostly too light."}, "notes": ["A carrier's mass is the harmonic mean over directions.", "The distance to the next band is the least at one k-point, among the states within 0.1 eV of the edge.", "Spin–orbit coupling on its heavy atoms can change the masses markedly.", "Spin–orbit coupling splits a degenerate valence top, and can make the holes' density-of-states mass lighter.", "The remaining notes are on the crystal's structure and ground state.", "The gap in r²SCAN+rVV10 is typically 20 to 30% too narrow, by our tests."], "caution": "The crystal's structure or ground state is in some doubt; see the notes after the results.", "structure": {"cell": {"a": 5.779, "c": 11.755}, "sites": [["Mg", "2a", 0, 0, 0], ["In", "4d", 0, 0.5, 0.25], ["Se", "8i", 0.2307, 0.2307, 0.3861]], "relaxed_in": "r²SCAN+rVV10", "starting_structure": "a calculated one from the Alexandria database"}, "values": {"electron_mass_mₑ": 0.17, "electron_masses_by_direction_mₑ": {"in the ab plane": 0.16, "along c": 0.2}, "electron_density_of_states_mass_mₑ": 0.17, "effective_density_of_conduction_states_at_300_K_per_cm3": 1.7e+18, "conduction_bottom_at": "Γ", "distance_to_the_next_conduction_band_eV": 1.62, "hole_mass_mₑ": 0.79, "hole_masses_by_direction_mₑ": {"in the ab plane": 0.7, "along c": 1.0}, "hole_density_of_states_mass_mₑ": 2.2, "effective_density_of_valence_states_at_300_K_per_cm3": 8.3e+19, "valence_top_at": "Γ", "distance_to_the_next_valence_band_eV": 0.0}, "ground_state": {"method": "r²SCAN+rVV10", "program": "dft", "energy_above_hull_meV_per_atom": 13, "magnetic_order": "none"}, "notes_on_the_results": {"notes": ["Two bands meet at the valence top, to within 5 meV.", "The remaining notes are on the crystal's structure and ground state.", "The crystal lies 13 meV per atom above another structure of this formula, one from the Materials Project in space group P-1."]}, "run_times": {"this_property": ["r²SCAN+rVV10 single point with band energies (7 atoms, 75 k-points, bands at 30 k-points): 18 s on 4 vCPUs (Intel Xeon).", "r²SCAN+rVV10 single point with band energies, 5 runs (7 atoms, 75 k-points): from 14 s (bands at 164 k-points) to 26 s (bands at 256 k-points) on 16 vCPUs (Intel Xeon), summing to 92 s.", "BoltzTraP2, band interpolation and Boltzmann transport (7 atoms, 4 bands, 674 irreducible k-points): 13 s on 4 vCPUs (Intel Xeon).", "Together these used 27 vCPU-minutes."]}}